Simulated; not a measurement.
{"formula": "Na2Pd(NO2)4", "space_group": "Pna2_1", "property": "relaxed structure and formation energy", "method": {"name": "r²SCAN", "program": "dft", "known_error": "On oxides and halides in our tests, it missed measured formation enthalpies by 0.07 eV per atom and volumes by 1% on average. Its competing phases and elements may have used any of our builds. Put on one zero, their energies agreed within 0.13 meV per atom in nine of ten, but about one magnetic run in fifty ended in another state."}, "notes": ["A learned potential took the relaxation's first steps, and DFT finished it. No distortion of lower symmetry was looked for, except any that an order of spins or orbitals brings, so the crystal may be unstable against one.", "The hull is built from a list of measured and predicted phases of these elements, in the same method. Most of those were relaxed by a learned potential and then loosely by DFT, which in a few left the potential's cell as it was.", "In our tests the cohesive energies of 22 transition metals missed by 0.4 eV per atom on average, and a compound carries its elements' errors in proportion.", "A label such as Na1 counts that element's sites, in the structure's order.", "The formation energy is relative to bcc Na, fcc Pd (ferromagnetic in r²SCAN, unlike the real metal; the moments lower that metal by about 10 meV per Pd atom), N₂ molecules and O₂ molecules.", "Our list of phases has no other structure of this formula, so none was compared.", "In our tests on compounds of Rh, Ir, Pd, Pt or Au with oxygen or a halogen, the gap in r²SCAN was typically 30 to 50% narrower than HSE06's, which may itself be too wide."], "values": {"formation_energy_eV_per_atom": -0.683, "energy_above_hull_meV_per_atom": 88, "cohesive_energy_eV_per_atom": 3.89, "band_gap_eV": 2.25, "gap_is_direct": false, "least_direct_gap_eV": 2.32, "density_g_per_cm3": 2.85, "volume_Å3_per_atom": 13.08, "magnetic_order": "none", "dimensions_of_bonding": 3, "is_polar": true, "nearest_neighbours_Å": {"N–O": 1.23, "Pd–N": 2.03, "Na–O": 2.38}, "neighbours": {"Na1": "8 O at 2.38 to 2.99 Å", "Na2": "7 O at 2.38 to 2.71 Å [1 more O at 3.12 Å]", "Pd": "4 N (2 at 2.03 and 2 at 2.05 Å) and 10 O at 2.84 to 2.91 Å", "N1, N2, N3 and N4": "2 O at 1.23 to 1.24 Å (119 to 120° apart) and 1 Pd at 2.03 to 2.05 Å", "O1, O4, O5 and O8": "1 N at 1.24 Å and 2 Na at 2.41 to 2.60 Å", "O2": "1 N at 1.24 Å, 1 Na at 2.47 Å and 2 Pd at 2.84 and 2.85 Å", "O3 and O7": "1 N at 1.23 Å and 2 Na (1 at 2.38 and 1 at 2.68 to 2.71 Å)", "O6": "1 N at 1.24 Å, 2 Na at 2.50 and 2.99 Å and 2 Pd at 2.84 and 2.85 Å"}, "shortest_distances_of_other_pairs_Å": {"Na–N": 2.95, "Na–Pd": 3.86}, "lowest_mixture_of_other_formulas": [{"formula": "NaNO3", "space_group": "R-3c", "share_of_atoms": 0.533, "formation_energy_eV_per_atom": -1.001, "structure_is_from": "the Materials Project"}, {"formula": "Na2Pd(NO3)4", "space_group": "P2_1/c", "share_of_atoms": 0.253, "formation_energy_eV_per_atom": -0.684, "structure_is_from": "the Materials Project"}, {"formula": "N2", "space_group": "Pa-3", "share_of_atoms": 0.107, "formation_energy_eV_per_atom": -0.016, "structure_is_from": "the Materials Project"}, {"formula": "PdO", "space_group": "P4_2/mmc", "share_of_atoms": 0.107, "formation_energy_eV_per_atom": -0.586, "structure_is_from": "the Materials Project"}], "energy_above_that_mixture_meV_per_atom": 88}, "measured": ["Measured at an unlisted temperature: a = 15.431 Å, b = 4.606 Å and c = 11.208 Å (Zhurnal Strukturnoi Khimii 42, 145, 2001; COD 1525606). The relaxed volume is 1.5% smaller. In the measured cell, the relaxed fractional coordinates put every atom within 0.09 Å of its measured place.", "Measured: volume 13.28 Å³/atom (diffraction)."], "structure": {"cell": {"a": 15.305, "b": 4.569, "c": 11.223}, "sites": [["Na", "4a", 0.0849, 0.2259, 0], ["Na", "4a", 0.1668, 0.7316, 0.3489], ["Pd", "4a", 0.1243, 0.5002, 0.6741], ["N", "4a", 0.0018, 0.4181, 0.7342], ["N", "4a", 0.1021, 0.217, 0.5355], ["N", "4a", 0.1472, 0.7784, 0.814], ["N", "4a", 0.2466, 0.5902, 0.6155], ["O", "4a", 0.0085, 0.7186, 0.3285], ["O", "4a", 0.0561, 0.0001, 0.5551], ["O", "4a", 0.0629, 0.5046, 0.177], ["O", "4a", 0.1155, 0.7348, 0.914], ["O", "4a", 0.1375, 0.2478, 0.4369], ["O", "4a", 0.1904, 1.0021, 0.7949], ["O", "4a", 0.1885, 0.0057, 0.1708], ["O", "4a", 0.2436, 0.2437, 0.0256]], "relaxed_in": "r²SCAN", "before_relaxation": {"source": "a measured one from the Crystallography Open Database", "space_group": "Pna2_1", "cell": {"a": 15.431, "b": 4.606, "c": 11.208}, "sites": [["Na", "4a", 0.0864, 0.2153, 0], ["Na", "4a", 0.1659, 0.7365, 0.3471], ["Pd", "4a", 0.1238, 0.5003, 0.6735], ["N", "4a", 0.003, 0.4173, 0.7327], ["N", "4a", 0.1048, 0.224, 0.5322], ["N", "4a", 0.1474, 0.7729, 0.8121], ["N", "4a", 0.2443, 0.5906, 0.6149], ["O", "4a", 0.0076, 0.7264, 0.3197], ["O", "4a", 0.0566, 0.0077, 0.5512], ["O", "4a", 0.0613, 0.5009, 0.1779], ["O", "4a", 0.1166, 0.7234, 0.9137], ["O", "4a", 0.1413, 0.254, 0.4362], ["O", "4a", 0.1873, 0.9975, 0.7971], ["O", "4a", 0.1909, 0.0017, 0.1702], ["O", "4a", 0.2443, 0.2478, 0.0219]]}}, "notes_on_the_results": {"notes": ["Through its 8 O, Na1 shares a face with 1 Pd, edges with 1 Na and 3 Pd, and corners with 5 Na and 1 Pd. Through its 7 O, Na2 shares edges with 1 Na and 3 Pd, and corners with 5 Na and 2 Pd. Through its 10 O, Pd shares a face with 1 Na, edges with 6 Na and 2 Pd, and corners with 3 Na. That count leaves out N.", "The relaxed crystal is itself among the listed phases, one from the Materials Project, and the Materials Project or the COD lists a sample in its space group.", "No moments survive from a start with parallel spins.", "The band gap is indirect, from the zone-boundary point k = (0, 0.5, 0.5) to Γ. The least direct gap lies at Γ. Here k is in the reciprocal axes of the conventional cell."]}, "run_times": {"relaxation_and_ground_state": ["The learned potential PET-MAD, first guess at the structure, which DFT may not use (60 atoms): 20 s on 4 vCPUs (AMD EPYC).", "r²SCAN single point, 2 runs (60 atoms): 18 s (60 k-points) and 27 s (12 k-points, spin-polarised) on 16 vCPUs (AMD EPYC).", "r²SCAN relaxation (60 atoms, 12 k-points, 6 steps): 17 s on 16 vCPUs (AMD EPYC).", "r²SCAN single point with band energies, 2 runs (60 atoms, 12 k-points): 26 s (bands at 16 k-points) and 34 s (bands at 37 k-points) on 16 vCPUs (AMD EPYC).", "Together these used 34 vCPU-minutes."]}}